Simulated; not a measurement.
{"material": "amorphous SiO₂/largely crystalline HfO₂ with an oxide layer of 75% La and 25% Rb", "family": "dipole layers between amorphous silica and largely crystalline hafnia", "design": {"dopant": "Rb", "codopant": "La", "share": 75}, "added_cations_1e14_per_cm2": {"La": 5.44, "Rb": 1.81}, "method": "Learned potentials made this structure. NEP89 quenched the two films, and PET-MAD relaxed them, and then, with every mass set to 25 u, melted the middle of the stack at 5000 K, held it at 3200 K for 4.5 ps, cooled it to 1400 K in 9 ps and then to 100 K, and relaxed it. r²SCAN at 500 eV (PAW, Γ point, dipole correction) then relaxed it for up to 12 steps, towards 0.12 eV/Å. Atoms tagged 0 stayed where the potentials put them, and those tagged 2 moved as one body. The undoped stacks' and crystalline oxides' values were calculated beforehand in the DFT code, with the same PAW files. A threshold shift is the vacuum step of a blank, which is the same stack with a layer of HfO₂, less this stack's.", "check_against_measurements": "This method missed its check: for six elements, differences between mean shifts were 0.32 V off, where 0.25 was allowed and predicting no change gives 0.44. That supports a large change's direction, and not its size. The other quantities are unchecked. No measured shift was compared for Rb.", "limits": "There is no silicon channel, gate metal or fixed charge, and the layer was put at the interface by hand. The potentials have no explicit long-range electrostatics. PET-MAD's energies favour large dipoles more than r²SCAN's do, so it probably exaggerates differences between layers. The slab's free faces can set its gap. The melt's height is fixed by an assumed volume for each oxide, which the added thickness mostly repeats.", "note": "This is one small glass. Its step scatters from glass to glass by 0.6 to 1.2 V, depending on the layer, so only the mean of many is a prediction. A state's shares are as the DFT code divides it among the atoms, and another division would give other shares.", "zero_of_the_shifts": "The blank only adds HfO₂ to HfO₂, which should shift nothing, yet its vacuum step lies 0.26 ± 0.05 V from that of the stack with no layer, for an unknown cause. So the zero of these shifts is unsure by about that much, and those from the blank were mostly more negative than the measured ones.", "threshold_shift_of_all_cells_V": {"mean": -1.153, "standard_error": 0.085, "cells": 126, "mean_from_the_stack_with_no_layer": -0.885}, "r2SCAN": {"vacuum_step_hafnia_less_silica_eV": -0.644, "slab_gap_eV": 4.006, "highest_filled_state_shares": {"O": 0.94, "Si": 0.0, "Hf": 0.03, "Rb": 0.0, "La": 0.03}, "lowest_empty_state_shares": {"O": 0.43, "Si": 0.0, "Hf": 0.55, "Rb": 0.0, "La": 0.02}, "threshold_shift_V": 0.19, "largest_force_left_eV_per_angstrom": 0.113, "dopants": {"La": {"effective_coordination_number": 5.53, "oxygen_bond_angstrom": 2.412, "share_of_its_oxygens_on_Si": 0.28, "share_of_its_oxygens_on_Hf": 0.76}, "Rb": {"effective_coordination_number": 7.9, "oxygen_bond_angstrom": 3.02, "share_of_its_oxygens_on_Si": 0.8, "share_of_its_oxygens_on_Hf": 0.25}}, "Si_O_Si_bridges": 43, "oxygens_on_one_Si": 10, "O_O_bonds": 0}, "structure_from_the_learned_potentials": {"cell_angstrom": [10.5, 10.5, 30.0], "elements": "O O Si Si Si O O O Si O O Si O O Si O Si O Si Si O O O O O Si O Si O O O O Si O Si Si O O Si O O O O Si O O O O O O Si O O Si O O O O O O Si O Si O Si Si O O O Si Si O O O O O O O Hf O O Hf O Hf O Hf Hf O Hf O Hf Hf O O Hf O O O Hf O O O O O O Hf O O Hf O O Hf O O Hf O Hf O Hf O Hf Hf Hf O Hf O Hf O O O Hf O O O O O O O O O Hf O O Hf Rb O O Rb O La La O O O La La La O O O O La", "tags": "111000111001100110111010000111100000001000100111101011110011111010111000221111211121221112211211222122211221112111112111122122111212121122111112111111111111111111", "positions_angstrom": [[5.007, 0.277, 13.909], [4.44, 9.11, 10.685], [1.046, 6.561, 11.272], [5.177, 0.056, 7.048], [10.236, 8.836, 7.433], [8.065, 0.122, 8.747], [2.852, 9.507, 12.832], [3.881, 1.163, 10.249], [6.139, 0.884, 12.928], [1.141, 4.42, 7.827], [4.697, 5.555, 5.867], [0.242, 1.402, 11.782], [0.703, 8.431, 14.05], [2.021, 5.082, 5.462], [1.091, 3.98, 6.261], [10.039, 7.2, 11.382], [5.004, 6.873, 14.679], [6.965, 6.523, 7.01], [9.091, 10.087, 9.86], [4.897, 4.876, 9.692], [1.043, 6.08, 9.707], [5.476, 10.496, 8.611], [8.164, 6.801, 9.414], [4.266, 1.364, 6.648], [8.49, 2.088, 7.018], [3.159, 6.142, 5.993], [2.283, 10.496, 5.677], [5.073, 0.04, 10.19], [2.059, 10.353, 15.248], [9.422, 6.031, 16.777], [4.281, 9.731, 17.876], [9.384, 10.019, 6.638], [2.674, 8.983, 6.191], [4.204, 9.258, 6.768], [2.622, 1.268, 6.661], [8.585, 3.684, 6.674], [8.774, 4.814, 7.854], [2.877, 6.382, 7.58], [2.35, 0.846, 9.813], [6.706, 0.15, 6.441], [2.934, 7.616, 5.309], [1.292, 8.655, 7.022], [9.632, 0.766, 10.785], [8.154, 0.487, 7.169], [1.854, 2.555, 6.082], [7.581, 6.808, 11.929], [3.272, 4.78, 9.547], [4.162, 8.099, 15.352], [5.416, 3.634, 10.574], [9.471, 7.399, 7.241], [6.37, 3.595, 11.912], [7.084, 4.106, 6.083], [5.986, 4.961, 12.733], [1.539, 9.767, 13.785], [6.154, 0.418, 11.33], [5.317, 6.229, 10.544], [10.009, 3.853, 5.828], [5.543, 4.683, 8.231], [2.012, 9.839, 10.298], [8.304, 9.045, 10.82], [8.56, 7.462, 10.814], [2.376, 7.478, 11.327], [2.948, 8.97, 11.317], [2.164, 1.002, 8.22], [5.992, 6.412, 12.032], [2.068, 5.464, 8.643], [7.571, 0.81, 13.629], [1.44, 1.821, 10.708], [5.695, 2.474, 12.864], [8.352, 6.4, 7.873], [6.032, 5.204, 6.757], [10.206, 9.215, 9.014], [9.353, 3.31, 23.047], [1.848, 10.171, 22.428], [9.933, 1.742, 20.913], [0.655, 0.307, 12.9], [1.239, 0.112, 18.783], [2.717, 8.316, 20.912], [3.29, 8.571, 22.876], [7.44, 4.697, 20.973], [6.006, 8.528, 20.046], [6.655, 6.441, 19.987], [9.932, 8.654, 24.691], [5.823, 3.759, 21.897], [1.878, 1.576, 24.353], [3.059, 1.534, 22.69], [4.095, 8.652, 19.494], [4.921, 5.618, 21.877], [10.33, 3.538, 16.685], [4.107, 3.353, 22.842], [8.665, 1.392, 22.842], [0.661, 10.495, 20.692], [1.092, 6.442, 18.945], [6.789, 4.727, 23.587], [5.97, 10.194, 21.659], [2.094, 1.7, 20.877], [9.744, 7.004, 22.805], [7.191, 7.718, 24.618], [5.915, 6.591, 23.666], [8.222, 7.374, 19.09], [9.858, 10.146, 22.551], [1.483, 3.526, 22.553], [1.959, 8.622, 24.506], [6.895, 2.122, 22.354], [6.394, 6.497, 15.466], [0.605, 6.897, 24.266], [1.702, 6.786, 22.568], [6.429, 1.411, 18.136], [4.535, 1.569, 18.671], [2.271, 5.024, 20.787], [1.871, 5.002, 24.576], [0.7, 10.266, 16.927], [7.513, 0.23, 20.465], [6.652, 5.286, 18.394], [3.031, 5.296, 18.828], [3.648, 3.442, 18.363], [8.698, 5.214, 22.807], [1.09, 8.242, 16.916], [0.818, 3.378, 20.56], [4.468, 0.168, 20.313], [0.686, 6.78, 20.843], [3.002, 5.147, 22.867], [0.49, 3.359, 24.247], [6.452, 10.043, 16.142], [8.361, 8.514, 23.213], [9.874, 1.394, 24.534], [10.034, 7.461, 17.979], [10.092, 5.049, 21.12], [5.416, 2.8, 20.186], [7.358, 10.308, 23.21], [7.41, 5.055, 16.57], [9.894, 5.185, 24.587], [3.934, 5.662, 14.489], [5.375, 8.362, 22.429], [7.447, 6.957, 22.126], [8.443, 3.399, 17.596], [3.92, 6.738, 23.928], [4.286, 10.495, 23.114], [0.702, 3.609, 18.611], [2.958, 5.694, 16.968], [4.512, 10.103, 15.744], [10.481, 8.577, 20.294], [1.226, 4.227, 15.447], [0.666, 10.244, 24.14], [2.931, 3.523, 12.319], [10.477, 2.74, 12.564], [10.256, 1.543, 16.436], [8.292, 8.698, 14.227], [7.92, 3.578, 11.66], [7.762, 2.657, 19.595], [9.426, 4.552, 13.072], [5.37, 7.412, 13.124], [6.112, 3.656, 15.972], [1.094, 5.534, 12.488], [7.475, 1.797, 15.753], [3.745, 3.702, 15.927], [7.255, 9.6, 18.324], [4.101, 1.451, 16.622], [8.779, 3.926, 15.195], [4.471, 6.644, 19.264], [9.387, 9.381, 17.362], [1.809, 6.653, 15.171]]}, "structure_after_r2SCAN": {"cell_angstrom": [10.5, 10.5, 30.0], "elements": "O O Si Si Si O O O Si O O Si O O Si O Si O Si Si O O O O O Si O Si O O O O Si O Si Si O O Si O O O O Si O O O O O O Si O O Si O O O O O O Si O Si O Si Si O O O Si Si O O O O O O O Hf O O Hf O Hf O Hf Hf O Hf O Hf Hf O O Hf O O O Hf O O O O O O Hf O O Hf O O Hf O O Hf O Hf O Hf O Hf Hf Hf O Hf O Hf O O O Hf O O O O O O O O O Hf O O Hf Rb O O Rb O La La O O O La La La O O O O La", "tags": "111000111001100110111010000111100000001000100111101011110011111010111000221111211121221112211211222122211221112111112111122122111212121122111112111111111111111111", "positions_angstrom": [[4.966, 0.192, 13.811], [4.454, 9.03, 10.639], [1.035, 6.547, 11.259], [5.177, 0.056, 7.048], [10.236, 8.836, 7.433], [8.065, 0.122, 8.747], [2.816, 9.525, 12.732], [3.856, 1.081, 10.272], [6.128, 0.789, 12.868], [1.141, 4.42, 7.827], [4.697, 5.555, 5.867], [0.201, 1.35, 11.772], [0.702, 8.313, 13.888], [2.021, 5.082, 5.462], [1.091, 3.98, 6.261], [10.06, 7.245, 11.345], [4.928, 6.773, 14.57], [6.965, 6.523, 7.01], [9.072, 10.069, 9.856], [4.879, 4.828, 9.681], [1.037, 6.104, 9.682], [5.476, 10.496, 8.611], [8.165, 6.782, 9.412], [4.266, 1.364, 6.648], [8.49, 2.088, 7.018], [3.159, 6.142, 5.993], [2.283, 10.496, 5.677], [5.06, -0.018, 10.175], [1.988, 10.256, 15.152], [9.306, 5.989, 16.58], [4.164, 9.532, 17.711], [9.384, 10.019, 6.638], [2.674, 8.983, 6.191], [4.204, 9.258, 6.768], [2.622, 1.268, 6.661], [8.585, 3.684, 6.674], [8.774, 4.814, 7.854], [2.877, 6.382, 7.58], [2.337, 0.766, 9.804], [6.706, 0.15, 6.441], [2.934, 7.616, 5.309], [1.292, 8.655, 7.022], [9.579, 0.756, 10.774], [8.154, 0.487, 7.169], [1.854, 2.555, 6.082], [7.621, 6.751, 11.912], [3.256, 4.767, 9.542], [4.054, 7.992, 15.207], [5.345, 3.556, 10.546], [9.471, 7.399, 7.241], [6.361, 3.489, 11.828], [7.084, 4.106, 6.083], [6.084, 4.87, 12.675], [1.492, 9.683, 13.687], [6.167, 0.354, 11.275], [5.35, 6.164, 10.516], [10.009, 3.853, 5.828], [5.543, 4.683, 8.231], [2.03, 9.724, 10.191], [8.263, 9.023, 10.794], [8.57, 7.454, 10.802], [2.407, 7.402, 11.346], [2.956, 8.902, 11.257], [2.164, 1.002, 8.22], [6.034, 6.327, 11.993], [2.068, 5.464, 8.643], [7.559, 0.66, 13.561], [1.417, 1.712, 10.708], [5.719, 2.388, 12.821], [8.352, 6.4, 7.873], [6.032, 5.204, 6.757], [10.206, 9.215, 9.014], [9.164, 3.19, 22.886], [1.658, 10.05, 22.267], [9.77, 1.646, 20.736], [0.559, 0.229, 12.871], [1.083, 0.014, 18.641], [2.558, 8.192, 20.747], [3.1, 8.45, 22.716], [7.262, 4.576, 20.836], [5.878, 8.415, 19.903], [6.513, 6.32, 19.831], [9.742, 8.534, 24.53], [5.644, 3.633, 21.772], [1.689, 1.455, 24.192], [2.87, 1.414, 22.529], [3.965, 8.514, 19.35], [4.732, 5.491, 21.739], [10.284, 3.402, 16.522], [3.918, 3.232, 22.682], [8.475, 1.271, 22.681], [0.483, 10.391, 20.543], [0.942, 6.326, 18.774], [6.599, 4.606, 23.426], [5.794, 10.092, 21.523], [1.928, 1.588, 20.715], [9.555, 6.884, 22.645], [7.001, 7.597, 24.457], [5.726, 6.47, 23.505], [8.094, 7.239, 18.937], [9.669, 10.025, 22.39], [1.293, 3.406, 22.392], [1.77, 8.502, 24.346], [6.686, 1.995, 22.258], [6.292, 6.394, 15.388], [0.415, 6.776, 24.106], [1.512, 6.666, 22.407], [6.32, 1.317, 18.012], [4.42, 1.481, 18.557], [2.1, 4.91, 20.631], [1.681, 4.881, 24.415], [0.591, 10.15, 16.786], [7.372, 0.156, 20.37], [6.558, 5.123, 18.266], [2.877, 5.176, 18.676], [3.536, 3.343, 18.227], [8.508, 5.094, 22.647], [0.976, 8.139, 16.766], [0.666, 3.269, 20.396], [4.311, 0.048, 20.145], [0.507, 6.66, 20.674], [2.812, 5.026, 22.706], [0.3, 3.238, 24.086], [6.36, 9.924, 16.043], [8.171, 8.393, 23.052], [9.684, 1.273, 24.374], [9.903, 7.373, 17.818], [9.916, 4.925, 20.946], [5.27, 2.676, 20.054], [7.168, 10.187, 23.05], [7.349, 4.944, 16.448], [9.705, 5.064, 24.427], [3.881, 5.554, 14.318], [5.185, 8.242, 22.268], [7.262, 6.842, 21.963], [8.404, 3.318, 17.455], [3.73, 6.617, 23.767], [4.096, 10.374, 22.954], [0.643, 3.524, 18.439], [2.941, 5.61, 16.829], [4.432, 9.991, 15.639], [10.322, 8.468, 20.123], [1.211, 4.095, 15.342], [0.476, 10.123, 23.98], [2.88, 3.453, 12.296], [10.478, 2.702, 12.539], [10.155, 1.424, 16.266], [8.253, 8.575, 14.22], [7.895, 3.436, 11.499], [7.626, 2.605, 19.444], [9.332, 4.488, 12.944], [5.367, 7.329, 13.047], [6.072, 3.543, 15.832], [1.027, 5.48, 12.438], [7.436, 1.676, 15.656], [3.714, 3.598, 15.806], [7.135, 9.509, 18.232], [4.008, 1.329, 16.515], [8.736, 3.836, 15.058], [4.348, 6.508, 19.139], [9.264, 9.297, 17.206], [1.739, 6.528, 15.047]]}, "run_times": ["melt and quench of 2 cells with the learned potential PET-MAD, 64 runs (162 atoms): 1,971 to 5,144 s each on 4 vCPUs (AMD EPYC, Intel Xeon).", "r²SCAN relaxation, 126 runs (162 atoms): 99 to 1,410 s each on 16 vCPUs (AMD EPYC, Intel Xeon).", "HSE06 single point, 4 runs (162 atoms): 381 to 1,614 s each on 16 vCPUs (AMD EPYC, Intel Xeon)."]}